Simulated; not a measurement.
{"material": "amorphous SiO₂/largely crystalline HfO₂ with an oxide layer of 75% V and 25% Ge", "family": "dipole layers between amorphous silica and largely crystalline hafnia", "design": {"dopant": "Ge", "codopant": "V", "share": 75}, "added_cations_1e14_per_cm2": {"Ge": 1.81, "V": 5.44}, "method": "Learned potentials made this structure. NEP89 quenched the two films, and PET-MAD relaxed them, and then, with every mass set to 25 u, melted the middle of the stack at 5000 K, held it at 3200 K for 4.5 ps, cooled it to 1400 K in 9 ps and then to 100 K, and relaxed it. r²SCAN at 500 eV (PAW, Γ point, dipole correction) then relaxed it for up to 12 steps, towards 0.12 eV/Å. Atoms tagged 0 stayed where the potentials put them, and those tagged 2 moved as one body. The undoped stacks' and crystalline oxides' values were calculated beforehand in the DFT code, with the same PAW files. A threshold shift is the vacuum step of a blank, which is the same stack with a layer of HfO₂, less this stack's.", "check_against_measurements": "This method missed its check: for six elements, differences between mean shifts were 0.32 V off, where 0.25 was allowed and predicting no change gives 0.44. That supports a large change's direction, and not its size. The other quantities are unchecked. No measured shift was compared for Ge. No measured shift was compared for V.", "limits": "There is no silicon channel, gate metal or fixed charge, and the layer was put at the interface by hand. The potentials have no explicit long-range electrostatics. PET-MAD's energies favour large dipoles more than r²SCAN's do, so it probably exaggerates differences between layers. The slab's free faces can set its gap. The melt's height is fixed by an assumed volume for each oxide, which the added thickness mostly repeats.", "note": "This is one small glass. Its step scatters from glass to glass by 0.6 to 1.2 V, depending on the layer, so only the mean of many is a prediction. A state's shares are as the DFT code divides it among the atoms, and another division would give other shares.", "zero_of_the_shifts": "The blank only adds HfO₂ to HfO₂, which should shift nothing, yet its vacuum step lies 0.26 ± 0.05 V from that of the stack with no layer, for an unknown cause. So the zero of these shifts is unsure by about that much, and those from the blank were mostly more negative than the measured ones.", "threshold_shift_of_all_cells_V": {"mean": -0.283, "standard_error": 0.065, "cells": 126, "mean_from_the_stack_with_no_layer": -0.012}, "r2SCAN": {"vacuum_step_hafnia_less_silica_eV": -1.131, "slab_gap_eV": 1.907, "highest_filled_state_shares": {"O": 0.96, "Si": 0.0, "Hf": 0.04, "Ge": 0.0, "V": 0.0}, "lowest_empty_state_shares": {"O": 0.26, "Si": 0.0, "Hf": 0.01, "Ge": 0.0, "V": 0.73}, "threshold_shift_V": -0.04, "largest_force_left_eV_per_angstrom": 0.105, "dopants": {"Ge": {"effective_coordination_number": 4.4, "oxygen_bond_angstrom": 1.809, "share_of_its_oxygens_on_Si": 0.0, "share_of_its_oxygens_on_Hf": 0.89}, "V": {"effective_coordination_number": 3.75, "oxygen_bond_angstrom": 1.709, "share_of_its_oxygens_on_Si": 0.29, "share_of_its_oxygens_on_Hf": 0.33}}, "Si_O_Si_bridges": 45, "oxygens_on_one_Si": 6, "O_O_bonds": 0}, "structure_from_the_learned_potentials": {"cell_angstrom": [10.5, 10.5, 30.0], "elements": "O O O O O Si Si O O O O O O O Si O O Si O O O Si Si Si Si O O Si O O O Si O Si O O O O O O O Si O O O Si O Si O O Si Si O O Si O Si O O Si Si O O O Si O Si O O Si O Si Hf Hf Hf Hf Hf O O O O Hf O O Hf O Hf Hf Hf O O O O Hf O Hf O O O O O O O O O O O O O O O Hf Hf O Hf O Hf O O O Hf O Hf O O O O Hf O Hf O Hf Hf Hf O O O O O O O O O Hf O O Ge V O O O O O O V V O O V O V O O O Ge O V O O O O", "tags": "111011110011111000011110100010110000011011011000010000010010110001100001212121212122212122111222111222212211211212212212111122111111212212212211111111111111111111111111111", "positions_angstrom": [[0.109, 7.17, 13.671], [1.926, 7.354, 10.378], [2.288, 4.801, 10.199], [6.349, 4.383, 5.911], [6.976, 8.885, 9.547], [1.628, 7.707, 13.44], [1.694, 5.962, 11.206], [2.643, 7.833, 14.717], [3.03, 7.819, 6.263], [0.044, 4.913, 8.641], [10.028, 0.395, 10.054], [6.225, 3.023, 10.341], [1.009, 1.24, 11.764], [5.802, 5.299, 11.605], [2.004, 10.488, 11.985], [4.617, 9.996, 6.432], [5.6, 1.878, 5.917], [1.66, 4.864, 8.698], [2.139, 3.711, 7.665], [2.334, 6.466, 12.616], [7.589, 7.276, 11.555], [5.93, 3.702, 11.85], [2.421, 8.662, 9.555], [7.954, 4.515, 6.175], [7.067, 5.938, 10.822], [3.749, 8.804, 8.612], [10.024, 2.492, 7.597], [2.183, 3.877, 6.044], [9.112, 4.975, 13.515], [4.959, 3.397, 7.99], [10.109, 7.623, 16.036], [9.464, 4.421, 12.012], [3.728, 3.622, 5.614], [8.817, 10.15, 6.311], [9.662, 0.844, 5.58], [1.021, 2.878, 5.449], [1.15, 9.013, 8.61], [4.513, 3.097, 12.376], [6.544, 6.324, 9.34], [2.187, 6.271, 8.102], [0.25, 5.317, 11.547], [4.33, 1.582, 11.817], [5.723, 0.973, 8.39], [9.468, 8.467, 10.099], [2.557, 9.863, 10.608], [6.803, 7.678, 8.462], [1.872, 5.429, 5.636], [10.202, 9.527, 9.094], [5.679, 7.827, 7.293], [7.914, 9.717, 12.026], [5.149, 3.364, 6.363], [10.038, 2.383, 5.969], [9.385, 9.998, 7.812], [8.171, 4.303, 7.79], [5.798, 0.552, 6.808], [4.055, 1.742, 10.201], [9.48, 3.697, 8.539], [8.848, 3.365, 5.429], [9.669, 2.792, 12.2], [4.233, 8.568, 7.098], [8.008, 8.655, 10.82], [9.67, 2.894, 9.906], [7.244, 10.468, 6.428], [8.555, 5.945, 5.658], [9.135, 7.288, 6.378], [8.244, 8.075, 19.281], [5.247, 2.312, 9.214], [8.223, 7.359, 7.737], [0.26, 7.228, 6.556], [1.817, 6.752, 6.591], [8.934, 8.699, 5.576], [10.177, 1.758, 10.973], [0.894, 1.321, 24.135], [4.938, 4.954, 20.35], [3.489, 3.071, 23.05], [10.091, 8.303, 20.419], [8.737, 6.571, 23.027], [1.227, 4.78, 18.919], [2.372, 4.82, 22.754], [5.992, 6.678, 19.177], [7.617, 4.822, 22.742], [2.463, 3.112, 19.164], [4.86, 3.075, 24.523], [7.302, 10.065, 24.56], [6.154, 1.319, 24.146], [8.927, 10.139, 20.807], [3.49, 6.573, 23.047], [5.252, 8.454, 18.348], [8.735, 10.071, 23.026], [2.046, 3.068, 24.571], [1.807, 3.083, 14.376], [8.905, 6.454, 20.96], [4.162, 9.852, 17.153], [6.154, 4.821, 24.143], [10.104, 3.07, 24.502], [0.898, 4.818, 24.137], [3.367, 8.296, 18.979], [3.856, 1.487, 18.799], [1.326, 1.458, 18.806], [4.899, 1.327, 22.565], [4.899, 8.321, 22.563], [7.303, 6.571, 24.558], [2.045, 6.571, 24.564], [3.444, 10.335, 20.807], [7.618, 8.32, 22.739], [10.146, 1.324, 22.545], [3.786, 4.797, 18.682], [3.967, 3.111, 20.779], [10.147, 8.325, 22.547], [5.982, 4.507, 15.322], [6.692, 9.841, 17.291], [6.156, 8.318, 24.142], [7.786, 10.324, 19.052], [7.302, 3.072, 24.56], [0.898, 8.322, 24.134], [0.908, 6.615, 20.747], [3.487, 10.074, 23.046], [4.858, 10.074, 24.518], [5.238, 1.76, 16.009], [2.043, 10.072, 24.567], [7.811, 3.21, 19.147], [9.046, 3.126, 20.862], [4.936, 1.098, 20.458], [6.194, 3.581, 18.041], [10.105, 6.572, 24.501], [4.858, 6.572, 24.523], [6.911, 4.714, 20.336], [2.311, 6.518, 19.268], [6.785, 1.571, 19.817], [2.571, 10.304, 18.857], [8.88, 5.076, 18.846], [10.375, 4.801, 20.456], [8.735, 3.072, 23.027], [10.429, 1.326, 20.331], [2.371, 1.323, 22.752], [10.146, 4.819, 22.549], [1.492, 9.668, 17.116], [2.373, 8.325, 22.754], [4.897, 4.826, 22.564], [0.875, 9.9, 20.139], [10.102, 10.077, 24.5], [7.618, 1.32, 22.748], [4.843, 7.252, 16.549], [4.869, 3.554, 16.661], [5.817, 9.871, 14.575], [8.245, 3.188, 15.516], [7.716, 6.316, 19.583], [9.813, 6.217, 14.985], [7.784, 1.044, 13.932], [5.882, 9.754, 19.762], [3.605, 6.335, 20.858], [8.221, 5.956, 15.442], [3.27, 0.726, 12.666], [0.515, 7.706, 18.645], [1.913, 4.048, 15.605], [7.548, 4.25, 14.59], [1.489, 9.214, 12.851], [1.08, 3.054, 20.713], [3.389, 6.77, 15.899], [8.294, 4.868, 10.93], [0.122, 8.733, 17.29], [2.306, 6.66, 17.116], [9.044, 1.558, 18.824], [2.638, 3.169, 16.938], [5.461, 0.05, 16.183], [5.754, 0.834, 12.09], [6.83, 0.032, 13.228], [0.403, 5.028, 15.682], [7.027, 3.472, 13.019], [9.405, 9.743, 17.775], [3.435, 5.048, 15.353]]}, "structure_after_r2SCAN": {"cell_angstrom": [10.5, 10.5, 30.0], "elements": "O O O O O Si Si O O O O O O O Si O O Si O O O Si Si Si Si O O Si O O O Si O Si O O O O O O O Si O O O Si O Si O O Si Si O O Si O Si O O Si Si O O O Si O Si O O Si O Si Hf Hf Hf Hf Hf O O O O Hf O O Hf O Hf Hf Hf O O O O Hf O Hf O O O O O O O O O O O O O O O Hf Hf O Hf O Hf O O O Hf O Hf O O O O Hf O Hf O Hf Hf Hf O O O O O O O O O Hf O O Ge V O O O O O O V V O O V O V O O O Ge O V O O O O", "tags": "111011110011111000011110100010110000011011011000010000010010110001100001212121212122212122111222111222212211211212212212111122111111212212212211111111111111111111111111111", "positions_angstrom": [[0.107, 7.161, 13.568], [1.928, 7.354, 10.368], [2.318, 4.799, 10.185], [6.349, 4.383, 5.911], [6.977, 8.879, 9.552], [1.636, 7.695, 13.413], [1.715, 5.956, 11.187], [2.594, 7.794, 14.729], [3.03, 7.819, 6.263], [0.044, 4.913, 8.641], [10.029, 0.391, 10.054], [6.237, 3.008, 10.312], [1.026, 1.224, 11.754], [5.833, 5.286, 11.592], [2.029, 10.482, 11.984], [4.617, 9.996, 6.432], [5.6, 1.878, 5.917], [1.66, 4.864, 8.698], [2.139, 3.711, 7.665], [2.36, 6.46, 12.594], [7.605, 7.255, 11.54], [5.955, 3.686, 11.817], [2.422, 8.665, 9.552], [7.954, 4.515, 6.175], [7.086, 5.925, 10.796], [3.749, 8.804, 8.612], [10.024, 2.492, 7.597], [2.183, 3.877, 6.044], [9.095, 5.009, 13.428], [4.959, 3.397, 7.99], [10.061, 7.662, 15.898], [9.477, 4.408, 11.952], [3.728, 3.622, 5.614], [8.817, 10.15, 6.311], [9.662, 0.844, 5.58], [1.021, 2.878, 5.449], [1.15, 9.013, 8.61], [4.54, 3.093, 12.361], [6.535, 6.323, 9.329], [2.187, 6.271, 8.102], [0.278, 5.29, 11.513], [4.342, 1.584, 11.801], [5.723, 0.973, 8.39], [9.476, 8.464, 10.1], [2.581, 9.859, 10.608], [6.803, 7.678, 8.462], [1.872, 5.429, 5.636], [10.202, 9.527, 9.094], [5.679, 7.827, 7.293], [7.923, 9.702, 12.027], [5.149, 3.364, 6.363], [10.038, 2.383, 5.969], [9.385, 9.998, 7.812], [8.171, 4.303, 7.79], [5.798, 0.552, 6.808], [4.041, 1.762, 10.19], [9.48, 3.697, 8.539], [8.848, 3.365, 5.429], [9.686, 2.786, 12.184], [4.233, 8.568, 7.098], [8.017, 8.642, 10.819], [9.698, 2.889, 9.9], [7.244, 10.468, 6.428], [8.555, 5.945, 5.658], [9.135, 7.288, 6.378], [8.113, 8.08, 19.133], [5.239, 2.31, 9.203], [8.223, 7.359, 7.737], [0.26, 7.228, 6.556], [1.817, 6.752, 6.591], [8.934, 8.699, 5.576], [10.199, 1.751, 10.966], [0.783, 1.336, 24.019], [4.854, 4.922, 20.239], [3.378, 3.086, 22.934], [9.92, 8.348, 20.309], [8.626, 6.586, 22.911], [1.335, 4.869, 18.927], [2.261, 4.835, 22.639], [5.888, 6.681, 19.129], [7.506, 4.837, 22.626], [2.426, 3.099, 19.04], [4.748, 3.09, 24.408], [7.19, 10.081, 24.444], [6.042, 1.335, 24.03], [8.798, 10.157, 20.688], [3.378, 6.588, 22.932], [5.2, 8.467, 18.281], [8.624, 10.086, 22.91], [1.935, 3.084, 24.455], [1.805, 3.124, 14.232], [8.755, 6.47, 20.851], [4.047, 9.819, 17.064], [6.043, 4.836, 24.028], [9.993, 3.086, 24.386], [0.787, 4.834, 24.021], [3.317, 8.355, 18.926], [3.818, 1.473, 18.678], [1.269, 1.465, 18.72], [4.788, 1.342, 22.449], [4.788, 8.336, 22.447], [7.192, 6.586, 24.442], [1.933, 6.587, 24.448], [3.346, 10.378, 20.691], [7.507, 8.336, 22.623], [10.035, 1.34, 22.429], [4.052, 4.426, 18.442], [3.849, 3.105, 20.703], [10.036, 8.34, 22.431], [5.972, 4.495, 15.194], [6.566, 9.872, 17.196], [6.044, 8.334, 24.026], [7.686, 10.382, 18.922], [7.191, 3.087, 24.444], [0.787, 8.337, 24.019], [0.741, 6.694, 20.696], [3.376, 10.089, 22.931], [4.747, 10.089, 24.403], [5.042, 1.731, 15.861], [1.932, 10.087, 24.452], [7.816, 3.2, 18.969], [8.992, 3.142, 20.753], [4.867, 1.11, 20.356], [6.454, 3.442, 17.614], [9.994, 6.587, 24.385], [4.747, 6.588, 24.407], [6.809, 4.652, 20.117], [2.128, 6.705, 19.256], [6.701, 1.628, 19.665], [2.511, 10.327, 18.732], [8.875, 5.099, 18.755], [10.323, 4.805, 20.375], [8.624, 3.087, 22.911], [10.366, 1.337, 20.243], [2.26, 1.339, 22.636], [10.035, 4.835, 22.433], [1.397, 9.675, 17.016], [2.262, 8.34, 22.638], [4.786, 4.841, 22.448], [0.758, 9.9, 20.031], [9.991, 10.092, 24.385], [7.506, 1.336, 22.633], [4.847, 7.236, 16.506], [4.862, 3.552, 16.583], [5.726, 9.84, 14.486], [8.289, 3.21, 15.415], [7.632, 6.308, 19.448], [9.779, 6.22, 14.872], [7.715, 1.015, 13.952], [5.81, 9.791, 19.683], [3.487, 6.294, 20.687], [8.184, 5.976, 15.34], [3.292, 0.727, 12.656], [0.351, 7.746, 18.533], [1.873, 4.044, 15.501], [7.549, 4.261, 14.511], [1.52, 9.212, 12.852], [1.0, 3.068, 20.587], [3.381, 6.74, 15.89], [8.321, 4.862, 10.856], [0.004, 8.775, 17.157], [2.32, 6.627, 17.133], [9.018, 1.549, 18.711], [2.465, 3.124, 16.83], [5.318, 0.044, 16.078], [5.762, 0.816, 12.046], [6.799, -0.001, 13.204], [0.38, 5.064, 15.577], [7.08, 3.436, 12.944], [9.262, 9.771, 17.603], [3.419, 5.036, 15.326]]}, "run_times": ["melt and quench of 2 cells with the learned potential PET-MAD, 64 runs (171 atoms): 2,425 to 5,981 s each on 4 vCPUs (AMD EPYC, Intel Xeon).", "r²SCAN relaxation, 128 runs (171 atoms): 120 to 1,253 s each on 16 vCPUs (AMD EPYC, Intel Xeon).", "HSE06 single point, 4 runs (171 atoms): 640 to 1,909 s each on 16 vCPUs (AMD EPYC, Intel Xeon)."]}